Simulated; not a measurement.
{"formula": "Y4Rh2Ir", "space_group": "R-3m", "property": "Mössbauer parameters", "of": {"nucleus": "193Ir"}, "method": {"name": "r²SCAN", "program": "dft", "known_error": "These runs use's own PAW data, which differ from the ground state's."}, "notes": ["Spin–orbit coupling is left out, which can move the gradients at and beside Ir. In our tests it moved some heavy elements' by next to nothing, and Bi's in Bi₂Se₃ by over half."], "values": {"sites": {"Ir": {"isomer_shift_mm_per_s": 1.58, "quadrupole_splitting_mm_per_s": -0.1}}}, "structure": {"cell": {"a": 4.798, "c": 23.76}, "sites": [["Y", "6c", 0, 0, 0.1246], ["Y", "6c", 0, 0, 0.3753], ["Rh", "6c", 0, 0, 0.2506], ["Ir", "3a", 0, 0, 0]], "relaxed_in": "r²SCAN", "starting_structure": "a calculated one from the Alexandria database"}, "ground_state": {"method": "r²SCAN", "program": "dft", "energy_above_hull_meV_per_atom": 44, "magnetic_order": "none"}, "notes_on_the_results": {"notes": ["The parameters are for atoms at rest. Velocities are for the γ ray of 73 keV. The splitting has the sign of eQVzz, for the ground level's tabulated quadrupole moment Q of +751 mb (Stone, IAEA, INDC(NDS)-0833, 2021).", "At Ir, a coarser mesh of k-points changes the quadrupole splitting by 0.04 mm/s.", "So its gradient, in 10²¹ V/m², isn't given as a value: Vzz = −0.67 along c (towards a neighbouring Y) and η = 0.", "By Löwdin's projections in the DFT code, Ir's d orbitals hold 8.17 electrons, and dxy + dx²−y² − (dxz + dyz)/2 − dz² is +0.02, with z along the axis of Vzz. These counts move charge from anions to cations, so they compare only between sites with like neighbours, and to about 0.03 electron. A positive imbalance makes Vzz more positive, but uneven p orbitals, which aren't counted, often outweigh it.", "The isomer shift is against Ir metal, from the density at the nucleus by a straight line that is fitted to the measured shifts of 7 sites. So few sites make the known error itself unsure, and five of them are complex ions, which we calculated in salts of our own choice."]}, "run_times": {"this_property": ["r²SCAN single point with electric field gradients (7 atoms, 2,916 k-points): 71 s on 4 vCPUs (Intel Xeon).", "r²SCAN single point with electric field gradients on a coarser k-mesh as a check (7 atoms, 1,323 k-points): 39 s on 4 vCPUs (Intel Xeon).", "r²SCAN single point (7 atoms, 784 k-points): 19 s on 4 vCPUs (AMD EPYC).", "Together these used 8.6 vCPU-minutes."]}}